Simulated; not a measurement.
{"formula": "CoSb3", "space_group": "Im-3", "property": "an insulator's optical gap, which is its quasiparticle gap less the exciton's binding", "method": {"name": "G₀W₀ with the Wannier–Mott model, starting from the crystal as relaxed in r²SCAN", "program": "dft", "as_run": ["Optical gap by G₀W₀, with the Wannier–Mott model in place of the Bethe–Salpeter equation, in the DFT code, from r²SCAN's states on its structure from r²SCAN. Spin–orbit coupling, phonons and the ions' screening are left out."], "by_quantity": ["optical gap: G₀W₀ and the Wannier–Mott model, for the lowest exciton, which may be dark or indirect; with the binding by the Wannier–Mott model"], "in_general": "The lowest singlet exciton's binding energy is taken off G₀W₀'s gap from r²SCAN. Spin–orbit coupling, phonons and the ions' screening are left out. The result missed 45 measured optical gaps above 3 eV by 0.4 eV on average, against HSE06's 0.8. It averaged 0.3 eV too low above 5 eV. Those tests extrapolated the basis, where this calculation takes the DFT code's correction for it, and their errors needn't hold where compact d or f levels form a band edge. The DFT code calculates the quasiparticle levels and solves the equation. Our own scripts extrapolate both in k-points, apply the DFT code's correction for the incomplete basis, subtract the binding from the gap, and use the Wannier–Mott formula for an exciton that is too wide.", "caveats": ["No parameter was fitted to measurement, but r²SCAN is G₀W₀'s usual start here because it came nearest to measured gaps in tests, which may have included this crystal."]}, "notes": ["Optical gap by G₀W₀, with the Wannier–Mott model in place of the Bethe–Salpeter equation, in the DFT code, from r²SCAN's states on its structure from r²SCAN. Spin–orbit coupling, phonons and the ions' screening are left out."], "caution": "Some of these results are doubtful; see the notes after them.", "values": {"optical_gap_by_G₀W₀_and_the_Wannier–Mott_model_in_eV": "0.62 (with the binding by the Wannier–Mott model)", "energy_of_the_lowest_direct_exciton_by_G₀W₀_and_the_Wannier–Mott_model_in_eV": 0.62, "excess_of_the_least_direct_gap_over_the_band_gap_by_G₀W₀_before_the_exciton_in_eV": 0, "binding_energy_of_the_exciton_that_the_optical_gap_counts_in_eV": "0.0 (by the Wannier–Mott model)", "band_gap_by_G₀W₀_before_the_exciton_in_eV": 0.62, "is_found_to_have_a_dark_or_weak_lowest_exciton_with_no_bright_line_within_0.4_eV_(counted_as_no_if_its_brightness_isn't_calculated)": false}, "structure": {"cell": {"a": 9.056}, "sites": [["Co", "8c", 0.25, 0.25, 0.25], ["Sb", "24g", 0, 0.1586, 0.334]], "relaxed_in": "r²SCAN", "starting_structure": "a measured one from the Crystallography Open Database"}, "notes_on_the_results": {"notes": ["Band gap by G₀W₀: 0.62 eV, direct, at Γ.", "The bands' curvature at r²SCAN's least direct gap suggests an exciton with a radius of 235 Å, too wide for the equation's k-meshes, so the equation wasn't tried. The Wannier–Mott model stands in, with r²SCAN's masses and an electronic permittivity of 26.62 by perturbation theory. It gives a binding energy of 0.00 eV. The exciton's brightness isn't calculated.", "Optical gap: 0.62 eV, with a numerical error of about 0.29 eV. That error's share from the basis isn't measured for this crystal, but is taken as 40% of G₀W₀'s correction for it, and at least 0.25 eV.", "The compact d levels of Co converge very slowly with the basis in GW, so where they form a band edge, the gap rests on the DFT code's correction for that basis, and may be off by a few tenths of an eV. But its accuracy isn't established for Co, where the error may be larger. If the gap lies between d levels of Co, it is among the least sure in GW, and two starts can differ by over 0.5 eV. Spin–orbit coupling narrows r²SCAN's gap by 0.03 eV, which isn't included."], "on_the_method": {"caveats": ["The bands' curvature at r²SCAN's least direct gap suggests an exciton with a radius of 235 Å, too wide for the equation's k-meshes, so the equation wasn't tried. The Wannier–Mott model stands in, with r²SCAN's masses and an electronic permittivity of 26.62 by perturbation theory. It gives a binding energy of 0.00 eV.", "The compact d levels of Co converge very slowly with the basis in GW, so where they form a band edge, the gap rests on the DFT code's correction for that basis, and may be off by a few tenths of an eV. But its accuracy isn't established for Co, where the error may be larger."], "uncertainty_of_the_calculation": {"optical gap": "0.29 eV"}}}, "run_times": {"this_calculation": ["G₀W₀@r²SCAN quasiparticle energies with their ground state, 2 runs (16 atoms, 967 bands, 100 eV screening cutoff): 2.3 min (16 k-points) and 13 min (32 k-points) on 16 vCPUs (AMD EPYC).", "G₀W₀@r²SCAN quasiparticle energies without the basis correction, with their ground state (16 atoms, 32 k-points, 967 bands, 100 eV screening cutoff): 86 s on 16 vCPUs (Intel Xeon).", "G₀W₀@r²SCAN quasiparticle energies with the basis correction, with their ground state (16 atoms, 32 k-points, 621 bands, 100 eV screening cutoff): 84 s on 16 vCPUs (Intel Xeon).", "r²SCAN single point with band energies (16 atoms, 4×4×4 k-mesh, bands at 3 k-points): 11 s on 4 vCPUs (AMD EPYC).", "r²SCAN single point with band energies (16 atoms, 5×5×5 k-mesh, bands at 53 k-points): 21 s on 16 vCPUs (AMD EPYC).", "r²SCAN DFPT permittivity and Born charges with their ground state (16 atoms, 6×6×6 k-mesh, 10×10×10 k-mesh for the field's response in a reduced basis): 5.0 min on 16 vCPUs (AMD EPYC).", "r²SCAN+SOC single point with band energies (16 atoms, 4×4×4 k-mesh, with a search for the band edges over many further k-points): 4.8 min on 16 vCPUs (AMD EPYC).", "Together these used 7.4 vCPU-hours."]}}